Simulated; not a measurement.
{"formula": "Y4HfN5", "space_group": "I4", "property": "surface energy and work function", "of": {"face": "(1 0 1)", "terminations": ["half a plane of N, with Y at 0.37 Å and N at 0.84 Å beneath it as cut", "half a plane of N, with Y at 0.45 Å, N at 0.92 Å, Y at 1.25 Å and N at 1.69 Å beneath it as cut"]}, "method": {"name": "r²SCAN on a slab", "program": "dft", "known_error": "In our r²SCAN tests, work functions were 0.2 eV too low on average and up to 0.7 (37 faces of 16 crystals), and five elements' mean surface energies within 21% of measurement; compounds' are untested."}, "notes": ["The surface stress is rough: in our test on one face of a metal, it went from 0.8 to 1.9 N/m with the mesh and the thickness.", "The cut leaves half of one plane on each side, and a face that ends in a whole plane can have very different values.", "The cut breaks 26.3 Y–Y (3.39 to 3.41 Å), 23.4 Y–N (2.40 to 2.54 Å), 11.7 Y–Hf (3.38 to 3.42 Å) and 2.9 Hf–N (2.33 to 2.48 Å) bonds per nm², for the two new faces together.", "The slab's two sides differ, so its energy and stress are their means, and any pair of numbers is in the order of the terminations.", "The slab is bare and stoichiometric. A learned potential (PET-OMat) chose its cut and starting positions, from which r²SCAN relaxed it, with its middle held. A reconstruction may have been missed, and no other thickness was tried.", "The values leave out spin–orbit coupling."], "caution": "Some of these results are doubtful; see the notes after them.", "structure": {"cell": {"a": 7.597, "c": 4.814}, "sites": [["Y", "8c", 0.1005, 0.2993, 0], ["Hf", "2a", 0, 0, 0.5067], ["N", "2a", 0, 0, -0.0091], ["N", "8c", 0.0942, 0.2839, 0.5002]], "relaxed_in": "r²SCAN", "starting_structure": "a calculated one from the Alexandria database", "slab": {"atoms": 60, "thickness_A": 12.2, "surface_cell": {"a": 5.89, "b": 11.77, "gamma": 99.6}}}, "values": {"mean_surface_energy_J_per_m2": 2.0, "work_function_eV": [2.7, 2.7], "mean_tensile_surface_stress_averaged_over_directions_N_per_m": 0.3, "outer_atoms_move_out_from_slab_middle_A": [{"N": -0.29}, {"N": -0.38}]}, "ground_state": {"method": "r²SCAN", "program": "dft", "energy_above_hull_meV_per_atom": 12, "magnetic_order": "none"}, "notes_on_the_results": {"notes": ["Those differ slightly, which adds to the error of any difference between the runs, and can by itself fail a check.", "Another cut of this face gives 2.01 J/m², as the mean of its two sides."]}, "run_times": {"this_property": ["The learned potential PET-OMat, first guess at the structure, which DFT may not use (10 atoms): 8 s on 4 vCPUs (AMD EPYC).", "The learned potential PET-OMat, screening and relaxations of candidate slabs, 3 runs (at most 112 atoms): from 41 s (1 face) to 2.7 min (14 faces) on 16 vCPUs (AMD EPYC), summing to 4.2 min.", "r²SCAN relaxation in a fixed cell, 4 runs (cell with vacuum, 6 steps): from 47 s (50 atoms, 25 k-points) to 2.5 min (60 atoms, 28 k-points) on 16 vCPUs (AMD EPYC), summing to 5.7 min.", "r²SCAN single point, 5 runs: from 50 s (50 atoms, 64 k-points, cell with vacuum) to 2.4 min (60 atoms, 50 k-points, cell with vacuum) on 16 vCPUs (AMD EPYC), summing to 7.1 min.", "r²SCAN single point, 2 runs (10 atoms): 2.3 min (1,872 k-points) and 4.3 min (1,728 k-points) on 4 vCPUs.", "r²SCAN single point (30 atoms, 144 k-points, cell with vacuum): 63 s on 16 vCPUs (AMD EPYC).", "Together these used 5.3 vCPU-hours.", "These runs were for 4 cuts of its faces together."]}}